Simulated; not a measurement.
{"formula": "Ag3Au2Zn", "space_group": "Cmmm", "property": "Mössbauer parameters", "of": {"nucleus": "197Au"}, "method": {"name": "r²SCAN", "program": "dft", "known_error": "Those of linear gold(I) were 11 to 38% too small, and those of square-planar gold(III) up to 1.9 mm/s off, most of all where the measured one is near zero."}, "notes": ["Spin–orbit coupling is left out, which can move the gradients at and beside Au. In our tests it moved some heavy elements' by next to nothing, and Bi's in Bi₂Se₃ by over half."], "values": {"sites": {"Au": {"isomer_shift_mm_per_s": null, "quadrupole_splitting_mm_per_s": -0.36, "Vzz_1e21_V_per_m2": -3.26, "asymmetry": 0.56, "Vzz_axis": "along c"}}}, "structure": {"cell": {"a": 3.959, "b": 12.028, "c": 4.238}, "sites": [["Ag", "2a", 0, 0, 0], ["Ag", "4i", 0, 0.3338, 0], ["Au", "4j", 0, 0.1595, 0.5], ["Zn", "2c", 0.5, 0, 0.5]], "relaxed_in": "r²SCAN", "starting_structure": "a calculated one from the Alexandria database"}, "ground_state": {"method": "r²SCAN", "program": "dft", "energy_above_hull_meV_per_atom": 26, "magnetic_order": "none"}, "notes_on_the_results": {"notes": ["The parameters are for atoms at rest. Velocities are for the γ ray of 77.3 keV. The splitting has the sign of eQVzz, for the ground level's tabulated quadrupole moment Q of +547 mb (Stone, IAEA, INDC(NDS)-0833, 2021).", "At Au the isomer shift comes out as +1.44 mm/s.", "At Au, a coarser mesh of k-points changes the quadrupole splitting by 0.02 mm/s.", "By Löwdin's projections in the DFT code, Au's d orbitals hold 9.80 electrons, and dxy + dx²−y² − (dxz + dyz)/2 − dz² is −0.01, with z along the axis of Vzz. These counts move charge from anions to cations, so they compare only between sites with like neighbours, and to about 0.03 electron. A positive imbalance makes Vzz more positive, but uneven p orbitals, which aren't counted, often outweigh it.", "The isomer shift is against a source in Pt, from the density at the nucleus by a straight line that is fitted to the measured shifts of 12 sites. It misses those by nearly a fifth of their range, so the shift isn't given as a value."]}, "run_times": {"this_property": ["r²SCAN single point with electric field gradients (6 atoms, 3,900 k-points): 58 s on 4 vCPUs (Intel Xeon).", "r²SCAN single point with electric field gradients on a coarser k-mesh as a check (6 atoms, 1,920 k-points): 45 s on 4 vCPUs (Intel Xeon).", "r²SCAN single point (6 atoms, 864 k-points): 21 s on 4 vCPUs (AMD EPYC).", "Together these used 8.3 vCPU-minutes."]}}